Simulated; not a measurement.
{"formula": "RuIr5Ga4", "space_group": "P4/mmm", "property": "Mössbauer parameters", "of": {"nucleus": "99Ru"}, "method": {"name": "r²SCAN", "program": "dft", "known_error": "In our tests its isomer shifts missed 11 measured ones by 0.06 mm/s on average, of a range of 1.9."}, "notes": ["The parameters are for atoms at rest. Velocities are for the γ ray of 89.4 keV. The coupling is eQVzz, for the excited level's tabulated quadrupole moment Q of +231 mb (Stone, IAEA, INDC(NDS)-0833, 2021).", "The isomer shift is against Ru metal, from the density at the nucleus by a straight line that is fitted to the measured shifts of 11 sites. Four of those are complex ions, which we calculated in salts of our own choice. We haven't compared this nucleus's calculated couplings with measured ones.", "Spin–orbit coupling is left out, which can move the gradients at and beside Ir. In our tests it moved some heavy elements' by next to nothing, and Bi's in Bi₂Se₃ by over half."], "values": {"sites": {"Ru": {"isomer_shift_mm_per_s": -0.23, "quadrupole_coupling_mm_per_s": -0.43, "Vzz_1e21_V_per_m2": -5.55, "asymmetry": 0, "Vzz_axis": "along c"}}}, "structure": {"cell": {"a": 2.84, "c": 17.252}, "sites": [["Ru", "1a", 0, 0, 0], ["Ir", "1d", 0.5, 0.5, 0.5], ["Ir", "2h", 0.5, 0.5, 0.1048], ["Ir", "2h", 0.5, 0.5, 0.3044], ["Ga", "2g", 0, 0, 0.2063], ["Ga", "2g", 0, 0, 0.4022]], "relaxed_in": "r²SCAN", "starting_structure": "a calculated one from the Alexandria database"}, "ground_state": {"method": "r²SCAN", "program": "dft", "energy_above_hull_meV_per_atom": 88, "magnetic_order": "none"}, "notes_on_the_results": {"notes": ["By Löwdin's projections, Ru's d orbitals hold 7.15 electrons, and dxy + dx²−y² − (dxz + dyz)/2 − dz² is −0.12, with z along the axis of Vzz. These counts move charge from anions to cations, so they compare only between sites with like neighbours, and to about 0.03 electron. A positive imbalance makes Vzz more positive, but uneven p orbitals, which aren't counted, often outweigh it."]}, "run_times": {"this_property": ["r²SCAN single point with electric field gradients, 2 runs (10 atoms): 15 s (1,452 k-points) and 27 s (2,904 k-points) on 16 vCPUs (Intel Xeon).", "r²SCAN single point (10 atoms, 576 k-points): 44 s on 4 vCPUs (Intel Xeon).", "Together these used 14 vCPU-minutes."]}}